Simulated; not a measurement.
{"formula": "BaZn(CN2)2", "space_group": "Pbca", "property": "lattice thermal conductivity", "of": {"temperature_K": 600}, "method": {"name": "the phonons' Boltzmann equation with three-phonon, four-phonon and isotope scattering, and wave-like tunnelling between branches, on forces from r²SCAN", "program": "The DFT code, phono3py 4.13 and FourPhonon 1.3, with our own scripts for the force constants", "known_error": "In our tests near 300 K, some in PBEsol, crystals that were too anharmonic for this method or had imaginary modes came out at 0.3 to 4 times the measured value."}, "notes": ["Wavevectors q are in the reciprocal axes of the conventional cell.", "The remaining notes are on the crystal's structure and ground state.", "The gap in r²SCAN is typically 20 to 30% too narrow, by our tests."], "caution": "Some of these results are doubtful; see the notes after them.", "structure": {"cell": {"a": 6.882, "b": 11.915, "c": 11.934}, "sites": [["Ba", "8c", 0.0385, 0.1599, 0.1283], ["Zn", "8c", 0.2217, 0.5816, 0.8753], ["C", "8c", 0.0209, 0.1122, 0.4245], ["C", "8c", 0.0967, 0.6329, 0.6699], ["N", "8c", 0.0086, 0.5809, 0.5973], ["N", "8c", 0.0917, 0.6523, 0.0068], ["N", "8c", 0.132, 0.0763, 0.3519], ["N", "8c", 0.1861, 0.6841, 0.7428]], "relaxed_in": "r²SCAN", "starting_structure": "a measured one from the Crystallography Open Database"}, "values": {"conductivity_W_per_m_K": null}, "ground_state": {"method": "r²SCAN", "program": "dft", "energy_above_hull_meV_per_atom": 0, "magnetic_order": "none"}, "notes_on_the_results": {"notes": ["The conductivity isn't settled, since the calculation gives its phonons a mean width of 13.7% of their frequencies, which is too wide for the method, whose limit is 8%. That width may be the method's error, since the crystal has stiff bonds, with phonons up to 2140 cm⁻¹, and where such bonds swing, as in a molecular ion, this method can overstate four-phonon scattering. Without four-phonon scattering, whose calculated rates are unsure once they are so high, the mean width would be 4.4%. The fitted force constants give no imaginary phonon.", "The solution itself came to 0.97 W/(m K), as a mean over directions. That and the figures below may be far off, and count as no values. In our tests, crystals that were too anharmonic mostly came out at 0.4 to 0.9 times their measured conductivities, but CuI at 4 times. The force constants were fitted to the forces in 36 randomly displaced supercells, with Born charges found by perturbation theory with r²SCAN.", "By direction, the solution came to 0.89 W/(m K) along a, 0.96 along b and 1.07 along c.", "The heat capacity is 2.27 MJ/(m³ K). In displacements as large as classical thermal motion's, the cubic forces are 23% of the harmonic ones. The strongest bonds set that figure, which says little of a loosely held atom. Over all the modes, most of which carry little heat, the phonons' widths are on average 13.7% of their frequencies, and would be 4.4% without four-phonon scattering. Four-phonon collisions make 39% of the scattering of those that carry the heat.", "Half of the heat is carried by phonons below 31 cm⁻¹, and nine tenths below 74, in a spectrum that reaches 2140 and whose widest gap runs from 1313 to 2023. Half is carried by free paths of over 12 nm, in modes that hold 0.34% of the heat capacity. Half is carried by phonons that are faster than 2.2 km/s, and half by those that live longer than 4.9 ps. These medians follow whichever modes still carry the heat, so more scattering can raise them.", "By frequency, in steps of 20 cm⁻¹ from zero, the shares of the heat are 9, 52, 24, 6, 4 and 1%, with 4% above 120. By branch, counted from the lowest at each wavevector, the first 6 carry 27, 32, 7, 8, 9 and 2%, and the other 186 together 16%.", "These are the 8 modes with the largest shares of the heat on this mesh of 63 wavevectors, each with its number of equivalent wavevectors, its frequency, speed and lifetime, and their joint share: branch 2 at q = (1/7, 0, 0), ×2, 18 cm⁻¹, 2.5 km/s, 22 ps, 5.7%; branch 4 at q = (0, 1/3, 0), ×2, 42 cm⁻¹, 4.2 km/s, 4.3 ps, 5.1%; branch 3 at q = (1/7, 0, 0), ×2, 25 cm⁻¹, 3.5 km/s, 9.8 ps, 5.0%; branch 1 at q = (0, 1/3, 0), ×2, 21 cm⁻¹, 2.2 km/s, 15 ps, 4.8%; branch 2 at q = (1/7, 1/3, 1/3), ×8, 35 cm⁻¹, 2.1 km/s, 5.5 ps, 4.7%; branch 2 at q = (0, 1/3, 0), ×2, 24 cm⁻¹, 2.4 km/s, 12 ps, 4.6%; branch 2 at q = (1/7, 1/3, 0), ×4, 29 cm⁻¹, 2.4 km/s, 7.2 ps, 4.1%; branch 2 at q = (0, 0, 1/3), ×2, 24 cm⁻¹, 2.5 km/s, 9.5 ps, 4.1%. The modes nearest Γ also stand for the longer waves that the mesh misses, so their shares, and those of the lowest frequencies, depend on the mesh. The four-phonon rates are sampled at random, so the lifetime and share of a mode that is scattered mostly that way can be far off.", "It would be 42% higher without four-phonon scattering, the same with one isotope of each element, and the same by relaxation times, which treat every collision as resisting the flow. Tunnelling between modes gives 54% of it, or 0.53 W/(m K), which is left out of the shares of the heat above. Our own correction for the longest sound waves, which phono3py's mesh samples poorly, gives 11% of the conductivity. In grains of 100 nm, whose walls scatter every phonon, it is 0.90 W/(m K), or 93% as much. That includes 0.53 W/(m K) of tunnelling, which was calculated again with the walls' scattering added to the modes' widths. Of the heat in those grains, tunnelling aside, half is carried below 33 cm⁻¹ and nine tenths below 84, and the lowest three branches carry 62%. With tunnelling, the conductivity within such a grain is 0.81 W/(m K) along a, 0.87 along b and 1.02 along c. Tunnelling isn't calculated again for the mean values without four-phonon scattering and with one isotope of each element, but is held at 0.53 W/(m K).", "By the fitted force constants, the lowest optical mode at Γ is 51 cm⁻¹, with 61% of its kinetic energy on Ba, 20% on Zn and 14% on N; and the lowest mode of the waves that double the cell, at q = (0, 1/2, 0), is 31 cm⁻¹, moving the atoms mostly along a, with 52% of its kinetic energy on Ba, 22% on Zn and 19% on N. Under 40 cm⁻¹ the fit can be off by tens of cm⁻¹, and can hide a weak instability. A mode can be low because its atoms are heavy, so these shares needn't show which atom is held most loosely.", "At 600 K its phonons are strongly damped. Heat then also shifts their frequencies, which is left out, and can change the value by a third or more. The widths and the four-phonon share may be too high, and the conductivity too low, since the crystal has stiff bonds, with phonons up to 2140 cm⁻¹, and where such bonds swing, as in a molecular ion, this method can overstate four-phonon scattering.", "A separate calculation of its harmonic spectrum, by frozen waves, found no imaginary mode at its own wavevectors."]}, "run_times": {"this_property": ["Drawing of randomly displaced supercells: 6 s on 4 vCPUs (AMD EPYC).", "r²SCAN single point, 40 runs: from 13 s (192 atoms, 1 k-point) to 65 s (320 atoms, 2 k-points) on 16 vCPUs, summing to 18 min.", "r²SCAN DFPT permittivity and Born charges with their ground state (64 atoms, 12 k-points, further k-points of its own for the field's response): 42 s on 16 vCPUs (Intel Xeon).", "phono3py and FourPhonon, phonon Boltzmann transport with three-phonon scattering and randomly sampled four-phonon processes, after a fit of force constants to given forces (64 atoms, 63 three-phonon q-points): 13 min on 16 vCPUs (Intel Xeon).", "Together these used 8.5 vCPU-hours."]}}